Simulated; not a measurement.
{"formula": "LiSrSeCl", "space_group": "R-3m", "property": "band gap", "method": {"name": "HSE06, without phonons or spin–orbit coupling, but for the values that name the coupling", "program": "dft", "known_error": "In our tests on crystals other than halides to which it gave 4 to 6 eV, HSE06 missed 14 measured band gaps by 0.4 eV on average, nearly always too narrow, and 28 edges of absorption by as much, either way."}, "notes": ["The change that spin–orbit coupling makes to the gap is from HSE06 made self-consistent with it.", "Coordinates of k are in the reciprocal axes of the conventional cell."], "structure": {"cell": {"a": 4.409, "c": 36.225}, "sites": [["Li", "6c", 0, 0, 0.1903], ["Sr", "6c", 0, 0, 0.4028], ["Se", "6c", 0, 0, 0.1197], ["Cl", "6c", 0, 0, 0.3007]], "relaxed_in": "r²SCAN+rVV10", "starting_structure": "a calculated one from the Alexandria database"}, "values": {"band_gap_eV": 4.41, "gap_type": "indirect", "valence_top_at": "Γ", "conduction_bottom_at": "zone-boundary point k = (0, 0.5, 1)", "least_direct_gap_eV": 4.54, "least_direct_gap_at": "Γ", "band_gap_with_spin_orbit_eV": 4.28, "least_direct_gap_with_spin_orbit_eV": 4.41}, "ground_state": {"method": "r²SCAN+rVV10", "program": "dft", "energy_above_hull_meV_per_atom": 70, "band_gap_eV": 3.89, "magnetic_order": "none"}, "run_times": {"this_property": ["HSE06 single point with band energies (8 atoms, 49 k-points, bands at 4 k-points): 13 s on 16 vCPUs (AMD EPYC).", "r²SCAN+SOC single point with band energies (8 atoms, 49 k-points, with a search for the band edges over many further k-points): 9 s on 16 vCPUs (Intel Xeon).", "HSE06+SOC single point with band energies (8 atoms, 49 k-points, bands at 1 k-point): 1.7 min on 16 vCPUs (Intel Xeon).", "r²SCAN single point, 2 runs (8 atoms): 6 s (50 k-points) and 9 s (196 k-points) on 4 vCPUs (Intel Xeon).", "r²SCAN single point with band energies, 2 runs (8 atoms, 50 k-points): 6 s (bands at 19 k-points) and 16 s (bands at 48 k-points) on 4 vCPUs (Intel Xeon).", "Together these used 36 vCPU-minutes."]}}